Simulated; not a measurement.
{"formula": "Zr6VBi2", "space_group": "P-62m", "property": "Bader charges", "method": {"name": "r²SCAN, with Bader's analysis of the density", "program": "our DFT code", "known_error": "In our tests on over 100 crystals, our DFT code's and VASP's mean charges of an element differed by 0.01 e in the median, and by about 0.3 e at most, in perchlorates, where our DFT code's match a calculation with all the electrons."}, "notes": ["Sites are numbered by element in the order of the structure's list, and are given only where an element's atoms differ by 0.05 e or more.", "A Bader charge is not an oxidation state: in a salt it's usually smaller, and in an alloy it also counts how the atoms share the space.", "Our own script averages the atoms' charges, and gives any maximum of the density on a bond between two like atoms of a non-metal or metalloid to those atoms.", "Electrons between the atoms, as in an electride, count as an atom's unless the density has a maximum there.", "The values leave out spin–orbit coupling.", "The remaining notes are on the crystal's structure and ground state.", "r²SCAN can give a metal moments that are too large, or that the real one lacks, and can choose the wrong order."], "caution": "The crystal's structure or ground state is in some doubt; see the notes after the results.", "structure": {"cell": {"a": 7.901, "c": 3.803}, "sites": [["Zr", "3f", 0.3918, 0, 0], ["Zr", "3g", 0.7601, 0, 0.5], ["V", "1a", 0, 0, 0], ["Bi", "2d", "1/3", "2/3", 0.5]], "relaxed_in": "r²SCAN", "starting_structure": "a calculated one from the Open Quantum Materials Database"}, "values": {"mean_charges_e": {"Zr": 0.83, "V": -1.62, "Bi": -1.69}, "charges_of_unlike_sites_e": {"Zr1": 0.94, "Zr2": 0.72}, "mean_basin_volumes_Å3": {"Zr": 19.4, "V": 23.2, "Bi": 33.1}}, "ground_state": {"method": "r²SCAN", "program": "our DFT code", "energy_above_hull_meV_per_atom": 0, "magnetic_order": "antiferromagnetic"}, "notes_on_the_results": {"notes": ["The remaining notes are on the crystal's structure and ground state.", "In its magnetic order, a distortion strains the crystal by up to 0.8% and shifts atoms by up to 0.08 Å, which is averaged out in the structure that is given."]}, "run_times": {"this_property": ["Our DFT code, r²SCAN single point with Bader charges (18 atoms, 512 k-points, spin-polarised): 5.9 min on 16 vCPUs (AMD EPYC)."]}}